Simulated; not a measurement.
{"formula": "Ca2Si", "space_group": "Fm-3m", "property": "lattice thermal conductivity", "of": {"temperature_K": 600}, "method": {"name": "the phonons' Boltzmann equation with three-phonon, four-phonon and isotope scattering, and wave-like tunnelling between branches, on forces from r²SCAN", "program": "The DFT code, phono3py 4.13 and FourPhonon 1.3, with our own scripts for the force constants", "known_error": "In our test of r²SCAN near 300 K on 7 crystals with such strongly damped phonons, it was typically a factor of 1.4 from the measured value, and mostly too low."}, "notes": ["The conductivity is a mean over directions, for the perfect lattice as it is at 0 K, whether or not that survives to this temperature.", "The force constants were fitted to the forces in 70 randomly displaced supercells, with Born charges found by perturbation theory with r²SCAN.", "The strongest bonds set the cubic forces' share, which says little of a loosely held atom.", "The carriers' medians are weighted by the heat that each mode carries, and that of the free path needn't be the product of the other two. These medians follow whichever modes still carry the heat, so more scattering can raise them.", "Branches are counted from the lowest at each wavevector.", "The phonons' mesh has 4,913 wavevectors, and a listed mode's share of the heat is that of all its equivalent wavevectors together. The modes nearest Γ also stand for the longer waves that the mesh misses, so their shares, and those of the lowest frequencies, depend on the mesh.", "Tunnelling between branches is in the conductivity, and is left out of the shares of the heat and of the medians.", "Wavevectors q are in the reciprocal axes of the conventional cell."], "caution": "Some of these results are doubtful; see the notes after them.", "structure": {"cell": {"a": 7.16}, "sites": [["Ca", "8c", 0.25, 0.25, 0.25], ["Si", "4a", 0, 0, 0]], "relaxed_in": "r²SCAN", "starting_structure": "a calculated one from the Materials Project"}, "values": {"conductivity_W_per_m_K": 4.3, "isotopically_pure_conductivity_W_per_m_K": 4.4, "conductivity_in_100_nm_grains_W_per_m_K": 3.4, "frequency_below_which_heat_is_carried_in_100_nm_grains_cm-1": {"50%": 99, "90%": 177}, "percent_of_heat_by_the_lowest_three_branches_in_100_nm_grains": 77, "lattice_thermal_diffusivity_mm2_per_s": 3.3, "isochoric_heat_capacity_MJ_per_m3_K": 1.33, "heat_carriers": {"median_free_path_nm": 17, "median_speed_km_per_s": 3.8, "median_lifetime_ps": 4.2, "percent_of_heat_capacity_that_carries_half_the_heat": 2.4}, "frequency_below_which_heat_is_carried_cm-1": {"50%": 89, "90%": 170}, "percent_of_heat_by_frequency_cm-1": {"0 to 20": 7, "20 to 40": 12, "40 to 60": 12, "60 to 80": 13, "80 to 100": 15, "100 to 120": 12, "120 to 140": 7, "140 to 160": 7, "160 to 180": 8, "180 to 200": 3, "over 200": 4}, "percent_of_heat_by_branch": {"1": 18, "2": 34, "3": 29, "4": 10, "5": 3, "6": 3, "7 to 9": 2}, "modes_that_carry_the_most_heat": [{"branch": 3, "at": "q = (2/17, 0, 0)", "equivalent_wavevectors": 6, "frequency_cm-1": 37, "speed_km_per_s": 6.7, "lifetime_ps": 30, "percent_of_heat": 3.0}, {"branch": 2, "at": "q = (1/17, 1/17, 1/17)", "equivalent_wavevectors": 8, "frequency_cm-1": 19, "speed_km_per_s": 4.0, "lifetime_ps": 56, "percent_of_heat": 2.9}, {"branch": 1, "at": "q = (1/17, 1/17, 1/17)", "equivalent_wavevectors": 8, "frequency_cm-1": 19, "speed_km_per_s": 4.0, "lifetime_ps": 56, "percent_of_heat": 2.9}, {"branch": 3, "at": "q = (1/17, 1/17, 1/17)", "equivalent_wavevectors": 8, "frequency_cm-1": 28, "speed_km_per_s": 5.8, "lifetime_ps": 24, "percent_of_heat": 2.6}, {"branch": 3, "at": "q = (3/17, 1/17, 1/17)", "equivalent_wavevectors": 24, "frequency_cm-1": 58, "speed_km_per_s": 6.3, "lifetime_ps": 9.5, "percent_of_heat": 2.5}, {"branch": 2, "at": "q = (2/17, 2/17, 0)", "equivalent_wavevectors": 12, "frequency_cm-1": 34, "speed_km_per_s": 4.3, "lifetime_ps": 31, "percent_of_heat": 2.1}, {"branch": 2, "at": "q = (3/17, 3/17, 1/17)", "equivalent_wavevectors": 24, "frequency_cm-1": 51, "speed_km_per_s": 4.1, "lifetime_ps": 18, "percent_of_heat": 1.9}, {"branch": 2, "at": "q = (5/17, 3/17, 1/17)", "equivalent_wavevectors": 48, "frequency_cm-1": 64, "speed_km_per_s": 4.2, "lifetime_ps": 7.3, "percent_of_heat": 1.5}], "heat_capacity_weighted_anharmonic_linewidth_percent_of_frequency": 4.6, "cubic_forces_at_classical_thermal_displacements_percent_of_harmonic": 26, "four_phonon_percent_of_heat_carrying_phonons_scattering": 10, "tunnelling_percent_of_conductivity": 5}, "ground_state": {"method": "r²SCAN", "program": "dft", "energy_above_hull_meV_per_atom": 0, "magnetic_order": "none"}, "notes_on_the_results": {"notes": ["The conductivity would be 11% higher without four-phonon scattering, and unchanged in the relaxation-time approximation.", "Our own correction for the longest sound waves, which phono3py's mesh samples poorly, gives 6% of the conductivity.", "The grains' walls are taken to scatter every phonon. The conductivity in grains includes 0.20 W/(m K) of tunnelling, which was calculated again with the walls' scattering added to the modes' widths.", "Tunnelling isn't calculated again for the mean values without four-phonon scattering and with one isotope of each element, but is held at 0.21 W/(m K).", "By the fitted force constants, the lowest optical mode at Γ is 194 cm⁻¹, with 100% of its kinetic energy on Ca; and the lowest mode of the waves that double the cell, at X, is 79 cm⁻¹, moving the atoms mostly along the wavevector, with 100% of its kinetic energy on Ca. A mode can be low because its atoms are heavy, so these shares needn't show which atom is held most loosely.", "At 600 K its phonons are strongly damped. Heat then also shifts their frequencies, which is left out, and can change the value by a third or more.", "A separate calculation of its harmonic spectrum, by frozen waves, found no imaginary mode at its own wavevectors.", "The remaining notes are on the crystal's structure and ground state.", "At its size, the gap in r²SCAN is typically 20 to 40% too narrow, by our tests, and can be under half the real one."]}, "run_times": {"this_property": ["Drawing of randomly displaced supercells: 1 s on 4 vCPUs (AMD EPYC).", "r²SCAN single point, 62 runs: from 7 s (18 atoms, 2×2×2 k-mesh) to 37 s (30 atoms, 8 k-points) on 4 vCPUs (Intel Xeon), summing to 22 min.", "r²SCAN single point, 12 runs: from 12 s (30 atoms, 18 k-points) to 23 s (30 atoms, 30 k-points) on 16 vCPUs (Intel Xeon), summing to 3.3 min.", "r²SCAN DFPT permittivity and Born charges with their ground state (3 atoms, 432 k-points, further k-points of its own for the field's response): 14 s on 4 vCPUs (Intel Xeon).", "phono3py and FourPhonon, phonon Boltzmann transport with three-phonon scattering and randomly sampled four-phonon processes, after a fit of force constants to given forces (3 atoms, 4,913 three-phonon q-points): 77 s on 16 vCPUs (AMD EPYC).", "Together these used 2.7 vCPU-hours."]}}